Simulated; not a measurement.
{"formula": "RbCaTiF6", "space_group": "Imma", "property": "electric field gradients and quadrupole couplings", "method": {"name": "r²SCAN+U (U = 1.4 eV on Ti)", "program": "dft", "known_error": "In our tests on 74 crystals, none a known magnet or with a U, 83 quadrupole couplings lay typically 10% from the measured ones, but small ones can be far off, and in four salts with nearly degenerate d orbitals Fe's Mössbauer splittings were mostly 1.6 to 3 times too large."}, "notes": ["The gradients are for atoms at rest. Vzz is the tensor's principal value of largest size. A coupling is the size of eQVzz/h, for the isotope's tabulated quadrupole moment Q (Stone, IAEA, INDC(NDS)-0833, 2021). A site's number counts its element's sites in the structure's order.", "The gradients are those of the magnetic state, whose order, uneven filling of the orbitals or slight distortion can give a site a gradient or an asymmetry that the structure's symmetry forbids. Where it makes a site's atoms differ, the largest is given. An NQR line leaves out the hyperfine field of that order, which would split it.", "The remaining notes are on the crystal's structure and ground state.", "In our tests on five chlorides and bromides, the gap in r²SCAN with a U was up to 1.5 eV too narrow. We have tested no fluoride, whose gap may be several eV too narrow.", "r²SCAN+U can choose the wrong magnetic order, or give one to a crystal that really has none.", "A U can give moments to a compound with one d electron that really has none, as it does the metal SrVO₃, and VO₂, whose ions really pair."], "caution": "The crystal's structure or ground state is in some doubt; see the notes after the results.", "values": {"sites": {"Rb": {"Vzz_1e21_V_per_m2": -2.96, "asymmetry": 0.05, "isotope": "87Rb", "quadrupole_coupling_size_MHz": 9.56, "highest_NQR_line_MHz": 4.78}, "Ca": {"Vzz_1e21_V_per_m2": -4.86, "asymmetry": 0.75, "isotope": "43Ca", "quadrupole_coupling_size_MHz": 4.8, "highest_NQR_line_MHz": 0.966}, "Ti": {"Vzz_1e21_V_per_m2": -6.31, "asymmetry": 0.76, "Vzz_axis": "at 46° to its shortest bond (to F)", "isotope": "49Ti", "quadrupole_coupling_size_MHz": 37.7, "highest_NQR_line_MHz": 7.59}, "F1": {"Vzz_1e21_V_per_m2": 3.68, "asymmetry": 0.12}, "F2": {"Vzz_1e21_V_per_m2": -0.72, "asymmetry": 0.75}, "F3": {"Vzz_1e21_V_per_m2": 3.42, "asymmetry": 0.31}}}, "structure": {"cell": {"a": 7.429, "b": 7.596, "c": 10.23}, "sites": [["Rb", "4e", 0, 0.25, 0.6], ["Ca", "4a", 0, 0, 0], ["Ti", "4c", 0.25, 0.25, 0.25], ["F", "4e", 0, 0.25, 0.1747], ["F", "4e", 0, 0.25, 0.8907], ["F", "16j", 0.225, 0.0647, 0.3801]], "relaxed_in": "r²SCAN+U (U = 1.4 eV on Ti)", "starting_structure": "a calculated one from the Alexandria database"}, "ground_state": {"method": "r²SCAN+U", "program": "dft", "energy_above_hull_meV_per_atom": 55, "magnetic_order": "ferromagnetic", "kind_of_order_is_decided_in_this_method": false}, "notes_on_the_results": {"notes": ["The remaining notes are on the crystal's structure and ground state.", "The magnetic order is undecided, since the lowest states are too close to rank with confidence.", "The electrons with a U may settle in several states, and this is the lowest that a search found in this cell."]}, "run_times": {"this_property": ["r²SCAN+U single point with electric field gradients (18 atoms, 128 k-points, spin-polarised): 30 s on 16 vCPUs (AMD EPYC)."]}}